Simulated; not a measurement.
{"formula": "CaZn2Ti8O19", "space_group": "P1", "property": "refractive index and optical absorption", "method": {"name": "r²SCAN by independent particles, moved to HSE06's gap, without excitons, local fields, phonons or spin–orbit coupling", "program": "dft", "known_error": "In our tests on 54 crystals with direct gaps over 1.2 eV, it missed the refractive index measured below the gap by 3% on average, while Abbe numbers were about a quarter too high, and absorption near the edge was often only half the measured."}, "notes": ["The onsets share the error of HSE06's gap. In our tests on 35 oxides of early transition metals to which it gave over 4 eV, HSE06's gap was always wider than the measured one, mostly an edge of absorption, by 1.0 eV on average.", "Coordinates of k are in the reciprocal axes of the conventional cell.", "The remaining notes are on the crystal's structure and ground state.", "In a wide-gap oxide of Ti, V, Nb, Ta, Mo or W, the gap in r²SCAN is typically 0 to 15% below the measured edge of absorption, by our tests."], "structure": {"cell": {"a": 9.198, "b": 9.218, "c": 9.22, "alpha": 68.43, "beta": 68.47, "gamma": 68.54}, "sites": [["Ca", "1a", 0.0214, 0.0212, 0.0043], ["Ca", "1a", 0.4948, 0.5029, 0.5041], ["Zn", "1a", 0.1279, 0.0126, 0.349], ["Zn", "1a", 0.3078, 0.3087, 0.3108], ["Zn", "1a", 0.688, 0.6895, 0.6941], ["Zn", "1a", 0.9843, 0.6532, 0.8707], ["Ti", "1a", 0.01, 0.3563, 0.1354], ["Ti", "1a", 0.0739, 0.6456, 0.4805], ["Ti", "1a", 0.1495, 0.3123, 0.715], ["Ti", "1a", 0.2712, 0.8506, 0.7001], ["Ti", "1a", 0.2958, 0.7227, 0.1546], ["Ti", "1a", 0.3441, 0.1343, 0.0215], ["Ti", "1a", 0.35, 0.5282, 0.927], ["Ti", "1a", 0.4698, 0.0751, 0.6487], ["Ti", "1a", 0.5141, 0.9208, 0.3674], ["Ti", "1a", 0.6383, 0.4721, 0.0826], ["Ti", "1a", 0.6522, 0.8651, 0.9869], ["Ti", "1a", 0.6971, 0.2791, 0.8544], ["Ti", "1a", 0.717, 0.1509, 0.3103], ["Ti", "1a", 0.8433, 0.711, 0.2836], ["Ti", "1a", 0.8732, 0.9822, 0.6533], ["Ti", "1a", 0.9157, 0.3588, 0.5295], ["O", "1a", 0.053, 0.8638, 0.7607], ["O", "1a", 0.0653, 0.7164, 0.2428], ["O", "1a", 0.0824, 0.5347, 0.6975], ["O", "1a", 0.1338, 0.385, 0.4883], ["O", "1a", 0.1429, 0.5052, 0.0011], ["O", "1a", 0.1525, 0.2361, 0.9424], ["O", "1a", 0.2141, 0.2167, 0.2092], ["O", "1a", 0.2374, 0.9418, 0.1369], ["O", "1a", 0.2407, 0.0655, 0.722], ["O", "1a", 0.2811, 0.7565, 0.936], ["O", "1a", 0.2903, 0.6387, 0.3753], ["O", "1a", 0.3009, 0.9157, 0.4676], ["O", "1a", 0.3593, 0.6264, 0.7114], ["O", "1a", 0.3729, 0.2934, 0.6334], ["O", "1a", 0.3881, 0.4858, 0.14], ["O", "1a", 0.4566, 0.2978, 0.9243], ["O", "1a", 0.4813, 0.0139, 0.8636], ["O", "1a", 0.4825, 0.135, 0.3925], ["O", "1a", 0.5093, 0.9885, 0.1431], ["O", "1a", 0.5129, 0.864, 0.6138], ["O", "1a", 0.5407, 0.7004, 0.0807], ["O", "1a", 0.6094, 0.5124, 0.8677], ["O", "1a", 0.6228, 0.7073, 0.372], ["O", "1a", 0.6273, 0.3724, 0.3], ["O", "1a", 0.6974, 0.0805, 0.5434], ["O", "1a", 0.7004, 0.3711, 0.632], ["O", "1a", 0.7069, 0.2401, 0.0724], ["O", "1a", 0.7553, 0.0598, 0.8478], ["O", "1a", 0.7584, 0.932, 0.2915], ["O", "1a", 0.7721, 0.796, 0.7899], ["O", "1a", 0.8347, 0.7693, 0.0679], ["O", "1a", 0.8544, 0.4768, 0.0198], ["O", "1a", 0.861, 0.6111, 0.5167], ["O", "1a", 0.9174, 0.4585, 0.3034], ["O", "1a", 0.9294, 0.2824, 0.7657], ["O", "1a", 0.9348, 0.1595, 0.2285], ["O", "1a", 0.976, 0.1462, 0.5221], ["O", "1a", 0.9977, 0.8526, 0.5]], "relaxed_in": "r²SCAN", "starting_structure": "a calculated one from the Materials Project"}, "values": {"refractive_index_at_long_wavelengths": 2.24, "electronic_permittivity": 5.03, "refractive_index_at_589_nm": 2.32, "refractive_index_at_589_nm_by_polarisation": {"at 27° from c": 2.29, "at 39° from b": 2.33, "at 44° from a": 2.34}, "birefringence_at_long_wavelengths": 0.055, "birefringence_at_589_nm": 0.058, "abbe_number": 22, "onset_of_direct_absorption_at_1_per_μm_eV": 4.44, "onset_above_band_gap_eV": 0.1, "onset_of_direct_absorption_at_10_per_μm_eV": 4.66, "direct_absorption_at_589_nm_per_μm": 0, "efficiency_of_an_ideal_solar_cell_0.5_μm_thick_by_direct_absorption_percent": 0.0}, "ground_state": {"method": "r²SCAN", "program": "dft", "energy_above_hull_meV_per_atom": 12, "magnetic_order": "none"}, "notes_on_the_results": {"notes": ["Every transition is moved up by 1.29 eV, which makes the least direct gap 4.35 eV, as in HSE06. That is also its band gap, to within 0.02 eV.", "The transition across r²SCAN's least direct gap, at the zone-boundary point k = (0.5, 0, 0.5), is forbidden or nearly so: its Kane energy 2|p|²/m is under 0.01 eV. The first transition at that point whose mean Kane energy is 1 eV or more lies 0.99 eV higher.", "The polarisations' onsets lie close together: their spread, from where one reaches 1 per μm to where all do, is 0.06 eV.", "Up to 11 eV, the mean ε₂, smoothed by 0.1 eV, has peaks of 8.6 at 5.8 eV and 6.7 at 9.0 eV."]}, "run_times": {"this_property": ["HSE06 single point with band energies (60 atoms, 12 k-points, bands at 6 k-points): 2.6 min on 32 vCPUs (Intel Xeon).", "r²SCAN single point with independent-particle optics (60 atoms, 3×3×3 k-mesh, 487 bands, k·p interpolation between the k-points): 5.7 min on 16 vCPUs (Intel Xeon).", "r²SCAN single point with independent-particle optics (60 atoms, 3×3×3 k-mesh, 1 k-point for the optics, 176 empty bands): 2.9 min on 16 vCPUs (Intel Xeon).", "Together these used 3.7 vCPU-hours."]}}